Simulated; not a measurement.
{"formula": "Mg2TeSe", "space_group": "Cm", "property": "point defect", "of": {"defect": "interstitial Mg"}, "method": {"name": "r²SCAN+rVV10 supercell at one k-point, searched from several starting structures in PBEsol, corrected for its size, and set against HSE06's band edges", "program": "VASP 6.6.1, with our DFT code for the band edges and the permittivity, and pydefect 0.10.1 for the correction"}, "notes": ["Charges from +2 to 0 were calculated, in a supercell of 48 atoms whose images lie 11.5 Å apart. There, at one mean-value k-point, away from Γ, VASP relaxed seven defect structures with PBEsol, and then, with r²SCAN+rVV10, the best at each charge that the defect held. A relaxation stops, often at its first step in the second functional, once it is predicted to gain under 4 meV more in the first or 8 meV in the second, and that gain is counted. One that runs out of steps may have up to 50 meV left. The size correction (after Kumagai and Oba) uses a static permittivity of 7.0 to 7.1 by axis.", "Only its likeliest places were calculated, so a lower one may have been missed. Only the nearest neighbours are listed, so longer bonds may be left out. HSE06 often makes so wide a gap too narrow, by a few tenths of an eV or, in the widest, by over 2 eV, so levels may lie further from one edge or both than is given, and one just inside the true gap may be missed. The edges' error also passes into the formation energies of charged states, and of those with a shallow or localised carrier.", "The remaining notes are on the crystal's structure and ground state.", "The gap in r²SCAN+rVV10 is typically 20 to 30% too narrow, by our tests.", "With spin–orbit coupling a gap in r²SCAN+rVV10 is usually too narrow, so it needn't be nearer the real one than the gap without."], "caution": "Some of these results are doubtful; see the notes after them.", "values": {"host_band_gap_eV": 3.01, "stable_charges": [2, 1], "further_charges_may_be_stable": true, "transition_levels": [{"charges": "+2/+1", "above_valence_band_eV": null, "below_conduction_band_eV": null}], "formation_energy_with_fermi_level_at_valence_band_top_eV": {"+2": -2.26, "+1": null}, "formation_energy_with_fermi_level_in_mid_gap_eV": 0.75, "growth_for_these_energies": {"favours_the_defect": "most", "chemical_potentials_from_elements_at_0_K_eV": {"Mg": 0.0}, "in_equilibrium_with": ["the phases into which the crystal would decompose, in its place", "elemental Mg"]}, "opposite_growth": {"chemical_potentials_from_elements_at_0_K_eV": {"Mg": -1.97}, "in_equilibrium_with": ["the phases into which the crystal would decompose, in its place", "solid MgTe from the Materials Project", "solid MgTe₂ from the Materials Project"], "adds_to_formation_energy_eV": 1.97}, "unpaired_electrons": {"+2": 0, "+1": 1}}, "structure": {"cell": {"a": 14.476, "b": 4.377, "c": 7.567, "beta": 100.3}, "sites": [["Mg", "2a", 0, 0, 0], ["Mg", "2a", 0.2345, 0, 0.7426], ["Mg", "2a", 0.4795, 0, 0.4596], ["Mg", "2a", 0.7451, 0, 0.2121], ["Te", "2a", 0.4294, 0, 0.7971], ["Te", "2a", 0.6741, 0, 0.5307], ["Se", "2a", 0.1814, 0, 0.0488], ["Se", "2a", 0.9257, 0, 0.2862]], "relaxed_in": "r²SCAN+rVV10", "starting_structure": "a calculated one from the Alexandria database"}, "ground_state": {"method": "r²SCAN+rVV10", "program": "our DFT code", "energy_above_hull_meV_per_atom": 26, "magnetic_order": "none"}, "notes_on_the_results": {"notes": ["Aligned by the mean electrostatic potential, HSE06's valence-band top lies 0.29 eV below r²SCAN+rVV10's, and its conduction-band bottom level with r²SCAN+rVV10's, whose gap is 2.72 eV with the supercell's settings. These values leave out spin–orbit coupling, which narrows the ground state's gap by 0.10 eV. Unless it is said below, a deep level stays put while those edges move, so its depth changes by that edge's shift.", "It isn't known whether the defect can turn negative.", "At a charge of +2, it has 2 Se at 2.86 to 2.94 Å, 4 Te at 2.98 to 3.01 Å and 4 Mg at 3.03 to 3.08 Å. At a charge of +1 the defect has the localised electron. 34% of its orbital is on one Mg, with 28% in all on four Te nearby. The Mg's 2 bonds to Se, of 2.86 to 2.94 Å, lengthen by between 0.05 and 0.14 Å, and its 4 bonds to Te, of 2.98 to 3.01 Å, lengthen by between 0.05 and 0.12 Å.", "These energies put the crystal 26 meV per atom above its competing phases of other formulas, which is within the functional's error, so it is taken as level with them, which narrows the chemical potentials' range or fixes them.", "The following capture's numbers are only for information, and aren't settled, since the energy of one of its two charges isn't. At a charge of +1 the defect can capture a hole from the valence-band top, which frees 2.03 eV. The atoms then move, by 3.1 amu^½ Å in mass-weighted distance, and give 0.29 eV to phonons, so the emission peaks at 1.73 eV. Of that relaxation, 0.11 eV is the correction for the cell's size, mostly for the ions' polarisation beyond it. The motion and its forces are only those within the cell. By the forces that set off that motion, the phonons' mean energy is 26 meV, and so the Huang–Rhys factor is 11. That makes the band 0.21 eV wide at half its height in the cold, and 0.30 eV at 300 K. The two states' parabolas cross 2.6 eV up, which is the classical barrier to capture without light. Any error in HSE06's gap passes into these energies.", "These further numbers aren't settled. By r²SCAN+rVV10's own states, at +2, +1 and 0, without the trapped one, (+1/0) lies 0.08 eV below the conduction-band bottom.", "At a charge of +1 the electron is loosely trapped. In our tests such ones came out up to 1.1 eV deeper than in HSE06, so that charge's energy and levels aren't settled. Whether a charge more negative than +1 is stable isn't known, since that turns on an energy that this method can't give.", "These numbers aren't settled, and are only for information. With the Fermi level at the valence-band top, the formation energy came out at −0.23 eV at a charge of +1 and 2.72 eV or less at 0. A bound isn't a run's energy, but that of the next charge with a weakly bound carrier added. A localised carrier's energy is from an orbital of the distorted cell without it, and moves with its band edge from r²SCAN to HSE06. Counted from the valence-band top, the runs put the level (+2/+1) at 2.03 eV.", "With the Fermi level less than 1.13 eV above the valence-band top its energy is below zero, so it would form until it had pushed the Fermi level back.", "Another form of this crystal is 3 meV per atom lower, so this one may be unstable to a distortion that this supercell can't hold."], "on_the_method": {"known_error": "This sort of defect wasn't checked systematically, but donors' levels deeper than 0.1 eV were 0.4 eV from measured ones on average, and anion vacancies' 0.6 eV; formation energies were 0.5 eV off for Schottky and Frenkel pairs, nearly all in halides, and a like calculation of neutral oxygen vacancies was 0.8 eV off."}}, "run_times": {"this_property": ["Our DFT code, r²SCAN single point, 2 runs (8 atoms): 9 s (48 k-points) and 21 s (160 k-points) on 4 vCPUs (AMD EPYC).", "Our DFT code, r²SCAN single point with band energies, 3 runs (8 atoms, 48 k-points): from 12 s (bands at 16 k-points) to 26 s (bands at 97 k-points) on 4 vCPUs (AMD EPYC), summing to 50 s.", "Our DFT code, HSE06 single point with band energies (8 atoms, 48 k-points, bands at 1 k-point): 46 s on 16 vCPUs (AMD EPYC).", "Our DFT code, r²SCAN single point with band energies (8 atoms, 80 k-points, bands at 4 k-points): 24 s on 4 vCPUs (Intel Xeon).", "Our DFT code, r²SCAN DFPT Γ-point phonons, permittivity and Born charges with their ground state (8 atoms, 72 k-points, further k-points of its own for the field's response): 55 s on 16 vCPUs (Intel Xeon).", "pydefect, finite-size charge corrections, 12 runs: 1 to 3 s each on 4 vCPUs (AMD EPYC), summing to 22 s.", "Its runs, timed or not, include those on the perfect crystal, and any on an element, but not those behind its hull of competing phases."]}}